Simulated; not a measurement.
{"formula": "Ca2Ir3Ga5", "space_group": "Ibam", "property": "optical response and colour of a metal", "method": {"name": "r²SCAN", "program": "dft", "known_error": "In our tests on 21 metals, its reflectance near 633 nm missed the measured one by 4 percentage points in the median, but by 19 to 28 in copper, TiN and AuAl₂, and in an earlier test by 38 in VN."}, "notes": ["The spectrum is that of independent particles, without local fields or spin–orbit coupling. The free electrons' damping isn't calculated, but taken as 0.1 eV. The transitions between bands are smeared by 0.1 eV, and their lifetimes, which would smooth peaks and dips, are left out.", "A reflectance is a flat surface's at normal incidence, and the colour is that of its mirror reflection in daylight. They and ε are means over polarisations. The film is free-standing and has that mean ε, and the sunlight is AM1.5G. The sphere is far smaller than the wavelength, and a value for a range is a mean over photon energy.", "The lowest plasmon is taken as the first energy at which ε₁ rises through zero with an ε₂ under 2, or under 5 if that zero is sharp. The strongest peak of energy loss can lie far higher. Over 8 eV ε₁ often grazes zero, so the plasmon can be many eV wide, and another zero could have counted. Its energy hasn't been tested against measurement."], "structure": {"cell": {"a": 9.736, "b": 12.756, "c": 5.809}, "sites": [["Ca", "8j", 0.2289, 0.3543, 0], ["Ir", "4a", 0, 0, 0.25], ["Ir", "8j", 0.0827, 0.6497, 0], ["Ga", "4b", 0.5, 0, 0.25], ["Ga", "8g", 0, 0.2027, 0.25], ["Ga", "8j", 0.182, 0.0828, 0]], "relaxed_in": "r²SCAN", "starting_structure": "a guess, made by putting other elements into another crystal's structure, and relaxing or resizing it with learned potentials"}, "values": {"unscreened_plasma_energy_of_free_electrons_eV": 2.5, "least_unscreened_plasma_energy_over_polarisations_eV": 2.3, "polarisation_of_plasmon_and_onset": "along a", "lowest_plasmon_eV": 14.72, "interband_onset_eV": null, "reflectance_percent": {"450 nm": 43, "550 nm": 48, "633 nm": 49, "650 nm": 50}, "permittivity_at_633_nm": {"ε1": 1.8, "ε2": 17}, "interband_ε2": {"0.5 eV": 67, "0.75 eV": 41, "1 eV": 22, "1.25 eV": 15, "1.5 eV": 15, "2 eV": 16, "3 eV": 9.8, "5 eV": 9.4}, "colour_CIELAB": {"L*": 75, "a*": -2, "b*": 5, "C*": 6}, "sunlight_absorbed_by_an_opaque_piece_percent": 49, "daylight_through_a_10_nm_film_percent": 29, "width_of_hyperbolic_range_eV": 0.0, "absorption_of_a_small_sphere_in_water_um2_per_um3": {"400 to 700 nm": 17, "700 to 1350 nm": 7.0}, "mean_interband_ε2_from_800_to_2500_nm": 29}, "ground_state": {"method": "r²SCAN", "program": "dft", "energy_above_hull_meV_per_atom": 0, "magnetic_order": "none"}, "notes_on_the_results": {"notes": ["The free electrons' plasma energy is 2.50 eV (2.7 along a, 2.4 along b and 2.3 along c). The plasmon is given for light polarised along a, where the crystal conducts best. That polarisation's ε₁ first rises through zero at 1.27 eV, but with an ε₂ of 12 that is too damped to count as a plasmon. The lowest zero that is sharp, or has little loss, is the plasmon at 14.72 eV.", "Up to 8 eV, the mean ε₂ of the transitions between bands has a local peak of 19 at 1.8 eV. For light polarised along a, the ε₂ of the transitions between bands is already over 1 at 0.3 eV, the lowest energy that is looked at, so no onset is given. A clear window, in which it stays under 1 just above the plasmon, is looked for only where the plasmon lies under 5 eV.", "At 633 nm, by axis, ε is −0.77 + 18i along a, 2.2 + 20i along b and 4.0 + 13i along c. Depending on the polarisation, it reflects 53% along a, 52% along b and 42% along c, a contrast of 11 points.", "The absorption of a small sphere of it in water has no strong, clear peak between 0.5 and 5 eV, but rises to 48 μm² per μm³ by 5 eV. The sphere's plasmon needs ε₁ near −3.5 and a small ε₂.", "From 4.58 eV to 5.83 eV, ε₁ is negative for one polarisation and positive for another, and that is the widest of several such stretches. But to count as hyperbolic it has to be larger in size than ε₂ in both, and no such range is 0.05 eV wide. Within that stretch it comes nearest at 5.05 eV, where ε is 1.1 + 8.8i along a, −1.3 + 10i along b and 1.0 + 9.2i along c."]}, "run_times": {"this_property": ["r²SCAN single point with independent-particle optics (20 atoms, 192 k-points, 96-point k-mesh for the optics, 293 bands, k·p interpolation between the k-points): 61 s on 16 vCPUs (AMD EPYC)."]}}